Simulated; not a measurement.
{"formula": "RbH2Cl", "space_group": "Pmmn", "property": "orbital make-up of the electronic states", "method": {"name": "r²SCAN+rVV10, with Löwdin's projections of the states", "program": "our DFT code", "known_error": "In our tests on 61 crystals, our DFT code and VASP agreed within 0.05 eV on a centre and 1 point on a share nine times in ten, but another choice of orbitals often changes a share by 10 to 60% of itself, and typically moves a centre by 0.1 eV, or by 0.3 for an early metal's d and 0.7 for a metal's p."}, "notes": ["Our DFT code projects the states on free atoms' orbitals, made orthogonal by Löwdin's method, and our own script averages over energy, so counts and shares are approximate.", "A shell's centre is the mean energy of the middle 80% of its filled states, over all its element's atoms, and its marks are the means around their 10% and 90% points. Its count includes its share of the bonds, so a formally empty shell has one too.", "Energies are from the valence-band top, and states are counted down to −12 eV, or −17 for Rb 4p and Cl 3p. A shell may have gaps between its marks, so its centre is a mean and needn't be a level. Weight in a distant band can pull a mark far out, and the centre too.", "The shares of the highest filled and the lowest empty state are means over any states that are degenerate with them. Those within 0.3 eV can differ, since a flatter band nearby can outweigh that state.", "These states are calculated without spin–orbit coupling, which would split Rb 4p.", "The remaining notes are on the crystal's structure and ground state.", "The gap in r²SCAN+rVV10 is typically 20 to 30% too narrow, by our tests."], "caution": "Some of these results are doubtful; see the notes after them.", "values": {"filled_shells": {"Rb 4p": {"electrons_per_atom": 6.0, "centre_eV": -8.43, "lower_mark_eV": -8.5, "upper_mark_eV": -8.3}, "H 1s": {"electrons_per_atom": 1.0, "centre_eV": -4.71, "lower_mark_eV": -5.1, "upper_mark_eV": -4.3}, "Cl 3p": {"electrons_per_atom": 5.8, "centre_eV": -0.3, "lower_mark_eV": -0.6, "upper_mark_eV": -0.1}}, "shares_within_0.3_eV_of_the_valence_band_top_percent": {"Cl 3p": 97, "H 1s": 1, "the rest": 2}, "shares_within_0.3_eV_of_the_conduction_band_bottom_percent": {"H 1s": 41, "Cl 3p": 1, "the rest": 58}, "shares_of_the_highest_filled_state_percent": {"Cl 3p": 96, "H 1s": 2, "the rest": 2}, "shares_of_the_lowest_empty_state_percent": {"H 1s": 41, "Cl 3p": 1, "the rest": 58}}, "structure": {"origin_choice": 2, "cell": {"a": 4.568, "b": 4.628, "c": 8.141}, "sites": [["Rb", "2a", 0.25, 0.25, 0.202], ["H", "4e", 0.25, 0.6694, 0.5295], ["Cl", "2a", 0.25, 0.25, 0.8051]], "relaxed_in": "r²SCAN+rVV10", "starting_structure": "a calculated one from the Open Quantum Materials Database"}, "ground_state": {"method": "r²SCAN+rVV10", "program": "our DFT code", "energy_above_hull_meV_per_atom": 31, "magnetic_order": "none"}, "notes_on_the_results": {"notes": ["The highest energy at which Rb 4p holds most of the states is −8.28 eV, and the next band begins 3.05 eV above that.", "The rest of the states lies in shells that aren't named, such as most elements' outer s, or in no orbital, as between the atoms. At the conduction-band bottom it is so large that the named shells are a poor description. Most metals' empty p shells aren't projected on, so their neighbours' counts and shares take in part of that weight.", "The remaining notes are on the crystal's structure and ground state.", "The crystal's strongest bonds, judged by their lengths, formed layers before its relaxation, and now form a three-dimensional network."]}, "run_times": {"this_property": ["Our DFT code, r²SCAN+rVV10 single point with density of states (8 atoms, 108 k-points, 1,008-point k-mesh for the density of states): 10 s on 16 vCPUs (Intel Xeon)."]}}